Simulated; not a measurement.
{"fragment": "Al(N(CH3)2)2(Me-amd)", "formula": "AlC8H21N4", "abbreviations": {"Me-amd": "N,N'-dimethylacetamidinate, C4H9N2"}, "face": "θ-CuAl₂(001)", "about": "Part of a network of reactions for the thermal atomic layer deposition of CuAl2 on itself. The slab was cut from the crystal at rev-vdW-DF2's lattice (a = 6.044, c = 4.870 Å), and is 7.1 Å thick, with its lowest 55% of atoms held and Al outermost. In rev-vdW-DF2 it had the lowest surface energy of 29 endings of 9 low-index faces that aren't polar, each in its smallest cell, at chemical potentials midway between those of the film's equilibria with its two neighbouring solids. In rev-vdW-DF2's tests of this slab with Cl, CO and an adatom, a finer k-mesh than the energies' moved an energy of adsorption by up to 0.07 eV (5.8%), a wider cell (where the site was the same) by 0.02 eV (1.8%), and more held layers by 0.10 eV (8.0%), where the percentages are of those energies' mean size. The film is taken to be this form of the crystal, though it may grow in another, or be amorphous.", "method": "Plane-wave PAW DFT. rev-vdW-DF2 made the structures and vibrations, from starts that learned potentials proposed, and r²SCAN+rVV10, optB88-vdW and RPBE are single points on those structures. optB88-vdW is close kin to rev-vdW-DF2, so their agreement shows little, and RPBE has no dispersion, so it binds large fragments too weakly. A star marks what is adsorbed. Each fragment is alone in its cell on a clean face, where a film that grows is crowded and rough. Energies are electronic, with no zero-point energy unless they say so. The slab is Al80Cu30, with its lowest 60 atoms held, in a cell of 1.83 nm² by 27.5 Å, with a dipole correction. Its k-mesh is 2×2 shifted for structures and 3×3 for energies, which are extrapolated from a Gaussian smearing of 0.2 eV. Each energy had a search for lower electronic states. rev-vdW-DF2's also tested for a magnet, and the other methods have spin only where it found one. Free molecules and solids were relaxed in rev-vdW-DF2 too, in cells and meshes of their own, and each method has one cutoff for them and the slab. Atoms count as bonded within 1.22 times the sum of their covalent radii plus 0.1 Å, and hollows of different stacking aren't told apart. Wavenumbers are with the slab held still, so by the reduced mass the stretch of a bond to one of its atoms is too low, by up to about half where that atom is much the lighter.", "search": "The learned potential PET-MAD relaxed 112 starts, which were made by docking it at random sites. It then tried 96 changes to the lowest. Another learned potential relaxed 144 more starts. DFT relaxed 4 of the proposed structures.", "known_errors": ["Against 9 binding energies of H, O and small molecules on Ru, Rh and Ir, derived from measurements, the mean absolute error was 0.33 eV (29% of the mean size) in rev-vdW-DF2, 0.49 (43%) in r²SCAN+rVV10, 0.33 (29%) in optB88-vdW and 0.29 (25%) in RPBE. In rev-vdW-DF2, all of them were too strong. RPBE's error is mostly that of NH₃ and two alkanes, which it binds too weakly or not at all. In rev-vdW-DF2, 7 differences between them of over 0.2 eV (0.61 on average) were 25% off, and 100% had the right sign. So rev-vdW-DF2 missed our pass mark (0.2 eV and 25%, with differences under 50% off and 85% right in sign). Trends between faces are barely tested. No measured case had a halogen, a precursor or a large ligand, or was on Mo or a compound.", "In all 26 whole reactions that were checked against tabulated enthalpies (of metal halides, carbonyls and RuO₄), all four methods put the way from the gaseous precursor to the film too far uphill, by a mean 1.6 to 1.9 eV a molecule (47% to 57% of the mean size). Their spread doesn't show this error, and how it's shared among the steps is unknown.", "A random 75 early fragments were searched again, about three times as hard and from another seed. In rev-vdW-DF2 that found a state over 0.1 eV lower (3% of a mean formation energy) in 6 of them, by at most 0.8 eV. The larger ones among them had had about 50 to 65 starts on PET-MAD, where later ones have 112."], "first_starts_that_became_something_else_on_PET-MAD": {"Al(N(CH3)2)(Me-amd)* + N(CH3)2*": 2}, "adsorption_energy_eV": {"reaction": "Al(N(CH3)2)2(Me-amd)(g) → Al(N(CH3)2)2(Me-amd)*", "rev-vdW-DF2": -2.57, "r²SCAN+rVV10": -2.87, "optB88-vdW": -2.68, "RPBE": -0.07, "range": "2.80 eV, 137% of their mean size (0.30 eV without RPBE)", "signs": "agree"}, "formation_energy_eV": {"reaction": "Al(solid) + 8 CH4(g) + 4 NH3(g) → Al(N(CH3)2)2(Me-amd)* + 11.5 H2(g)", "rev-vdW-DF2": 4.14, "r²SCAN+rVV10": 4.89, "optB88-vdW": 3.63, "RPBE": 8.65, "range": "5.02 eV, 94% of their mean size (1.26 eV without RPBE)", "signs": "agree"}, "desorption": {"about": "Whole, by detailed balance with an ideal gas, assuming that every collision sticks with no barrier, on 15 sites a nm². It may react sooner. The adsorbate's atoms vibrate harmonically on a rigid slab, with imaginary modes and those under 50 cm⁻¹ raised to that, which understates the entropy of what is loosely bound.", "°C": [200, 300, 400], "rev-vdW-DF2_zero_point_change_on_adsorbing_eV": 0.06, "free_energy_of_adsorption_at_10_Pa_eV": {"rev-vdW-DF2": [-0.63, -0.23, 0.17], "r²SCAN+rVV10": [-0.94, -0.54, -0.14], "optB88-vdW": [-0.74, -0.34, 0.06]}, "log10_rate_constant_per_s": {"rev-vdW-DF2": [-3.0, 1.7, 4.9], "r²SCAN+rVV10": [-6.2, -1.0, 2.6], "optB88-vdW": [-4.2, 0.7, 4.1], "range": [3.2, 2.7, 2.3]}, "unbound_at_this_structure_or_too_weakly_bound_for_a_rate_in": ["RPBE"]}, "in_rev-vdW-DF2": {"bonded": "Al to 3 Al and 1 Cu; N to 1 Al (×2); C to 1 Al; N to 2 Al", "bonds_to_the_slab_Å": {"Al1–Cu(s)": [2.59], "Al1–Al(s)": [2.67, 2.8, 3.14], "N6–Al(s)": [2.07], "N15–Al(s)": [2.04], "C25–Al(s)": [2.09], "N30–Al(s)": [1.96, 2.02]}, "own_bonds_Å": {"Al1–N6": 1.95, "C2–N6": 1.48, "N6–C7": 1.48, "Al1–N15": 1.97, "C11–N15": 1.48, "N15–C16": 1.48, "Al1–N24": 1.82, "C20–N24": 1.46, "N24–C25": 1.46, "C25–C26": 1.53, "C25–N30": 1.55, "N30–C31": 1.48}, "bader_charge_e": -2.01, "bader_charges_e": {"Al1": 2.2, "C2": 0.3, "N6": -1.51, "C7": 0.29, "C11": 0.3, "N15": -1.51, "C16": 0.29, "C20": 0.34, "N24": -1.38, "C25": 0.0, "C26": 0.0, "N30": -1.52, "C31": 0.29}, "work_function_eV": {"clean": 4.06, "with_it": 3.3}, "d_band_centre_of_the_bonded_atoms_when_clean_eV": -3.81, "largest_move_of_a_slab_atom_Å": 0.46, "wavenumbers_cm-1": "78 89 98 133 142 145 156 169 174 186 190 195 203 216 231 237 248 252 261 267 270 285 291 316 333 337 346 360 370 414 422 453 505 529 534 577 662 720 867 885 891 968 1010 1012 1016 1023 1053 1072 1076 1081 1083 1090 1091 1114 1128 1129 1131 1193 1197 1202 1345 1368 1376 1381 1401 1404 1405 1408 1409 1416 1419 1421 1426 1431 1435 1442 1444 1447 1451 1455 1465 2870 2877 2887 2890 2894 2897 2902 2909 2937 2943 2944 2947 2952 2955 2962 2981 2994 3002 3008 3015 3021", "poses_and_their_eV_above_it_on_the_structures_mesh": [["Al to 3 Al and 1 Cu; N to 1 Al (×2); C to 1 Al; N to 2 Al", 0.0], ["N to 1 Al (×3); C to 1 Al", 0.06], ["Al to 2 Al; N to 1 Al (×2)", 0.16], ["N to 1 Al (×3); C to 1 Al", 0.17]], "structure_Å": "Al1 0.00 0.00 1.87; C2 1.19 2.60 2.90; H3 2.13 3.19 2.87; H4 0.88 2.50 3.95; H5 0.44 3.18 2.35; N6 1.41 1.28 2.27; C7 2.55 0.65 2.98; H8 2.33 0.57 4.06; H9 3.46 1.25 2.85; H10 2.74 -0.36 2.59; C11 -2.03 1.96 3.04; H12 -1.67 1.89 4.08; H13 -1.54 2.81 2.54; H14 -3.12 2.18 3.07; N15 -1.79 0.70 2.31; C16 -2.64 -0.32 2.97; H17 -2.44 -0.36 4.05; H18 -3.71 -0.08 2.83; H19 -2.46 -1.32 2.55; C20 0.33 -1.63 4.18; H21 -0.58 -2.06 4.66; H22 0.42 -0.60 4.57; H23 1.19 -2.19 4.57; N24 0.24 -1.59 2.73; C25 0.02 -2.82 1.98; C26 -0.65 -3.91 2.82; H27 -0.81 -4.82 2.23; H28 -1.63 -3.57 3.17; H29 -0.07 -4.20 3.72; N30 1.35 -3.34 1.39; C31 2.36 -3.63 2.44; H32 2.63 -2.71 2.98; H33 3.28 -4.03 1.99; H34 1.99 -4.38 3.15; Cu(s) 0.14 -0.39 -0.68; Al(s) -1.93 0.95 0.29; Al(s) 1.76 1.43 0.23; Al(s) -1.15 -2.45 0.28; Al(s) 1.04 -4.71 0.02; Al(s) 1.93 -1.99 0.00"}, "run_times": ["a search for a fragment's poses with the learned potential PET-MAD (144 atoms): 1,141 s on 16 vCPUs (AMD EPYC).", "relaxations with a learned potential, and not DFT (144 atoms): 36 s on one shared H100.", "rev-vdW-DF2 relaxation of a slab, 5 runs (110 to 144 atoms): 31 to 1,410 s each on 16 vCPUs (AMD EPYC, Intel Xeon).", "rev-vdW-DF2 single point on a slab, with a search for lower electronic states, 4 runs (110 to 144 atoms): 26 to 670 s each on 16 vCPUs (AMD EPYC, Intel Xeon).", "r²SCAN+rVV10 single point on a slab, with a search for lower electronic states, 2 runs (110 to 144 atoms): 165 to 283 s each on 16 vCPUs (AMD EPYC).", "optB88-vdW single point on a slab, with a search for lower electronic states, 2 runs (110 to 144 atoms): 61 to 87 s each on 16 vCPUs (AMD EPYC).", "RPBE single point on a slab, with a search for lower electronic states, 2 runs (110 to 144 atoms): 47 to 115 s each on 16 vCPUs (AMD EPYC, Intel Xeon).", "rev-vdW-DF2 force constants of an adsorbate by finite differences in the DFT code, 6 runs (144 atoms): 737 to 2,554 s each on 16 vCPUs (AMD EPYC, Intel Xeon)."]}